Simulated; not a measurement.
{"material": "amorphous Si₆₂Ca₂₉Zr₉ oxide", "nominal_atomic_percent": {"Ca": 10.7, "O": 63.1, "Si": 22.88, "Zr": 3.32}, "how_its_cells_were_made": "The learned potential PET-MAD-S 1.6 cooled 6 melts of about 100 atoms (starting temperature 3900 to 4100 K) at 86 to 90 K/ps, with its pressure corrected to DFT's, to 45% of their starting temperature, and then to 300 K in a few ps. VASP, in r²SCAN+rVV10 without spin, then relaxed each glass's atoms and volume at 0 K. Springs kept the hot anions from pairing. So fast a quench leaves more disorder than a real glass has, and the composition may really crystallise or unmix.", "cell": "Number 1 of 6. One cell's values scatter about the glass's.", "atoms_in_the_cell": {"Ca": 11, "O": 63, "Si": 23, "Zr": 3}, "structure": {"method": "A learned potential's quench, last relaxed in r²SCAN+rVV10 by our DFT code.", "cubic_cell_side_angstrom": 11.148, "positions_angstrom": {"Ca": [[5.74, 8.54, 2.38], [0.28, 7.47, 6.72], [1.45, 4.33, 8.57], [1.97, 1.65, 5.79], [3.69, 3.47, 10.99], [8.34, 0.04, 4.94], [5.17, 1.92, 4.28], [8.17, 6.9, 4.24], [7.27, 2.03, 9.09], [6.19, 5.71, 10.31], [10.4, 2.41, 10.69]], "O": [[2.63, 0.77, 8.14], [5.44, 7.95, 0.18], [10.18, 0.77, 6.08], [10.0, 10.68, 3.12], [9.52, 5.61, 0.2], [1.95, 7.72, 8.31], [10.91, 0.45, 0.84], [0.38, 0.27, 9.45], [6.52, 6.43, 2.71], [0.35, 6.34, 4.53], [9.08, 7.54, 6.47], [3.84, 2.36, 1.82], [7.34, 8.25, 8.57], [6.09, 3.34, 10.61], [7.27, 5.94, 7.7], [6.11, 3.76, 7.45], [4.53, 10.19, 7.09], [1.55, 10.61, 2.58], [4.15, 6.94, 3.89], [9.27, 3.05, 3.89], [0.37, 6.27, 1.77], [0.63, 3.72, 4.46], [6.93, 3.86, 1.93], [9.34, 1.67, 8.6], [9.28, 5.64, 2.92], [3.68, 9.4, 3.78], [7.3, 2.08, 5.2], [3.7, 3.85, 8.61], [7.89, 9.09, 3.25], [5.15, 5.64, 5.96], [0.31, 1.65, 3.17], [6.47, 10.76, 9.32], [3.93, 9.24, 9.38], [3.94, 2.8, 6.1], [7.59, 4.72, 5.37], [0.87, 5.28, 6.71], [9.04, 10.06, 9.08], [5.01, 4.45, 3.59], [2.74, 5.07, 4.86], [3.16, 0.78, 4.22], [8.32, 2.27, 0.15], [6.2, 1.36, 1.37], [0.59, 2.23, 7.63], [9.42, 3.24, 6.51], [1.6, 2.54, 10.02], [5.23, 1.65, 8.1], [2.82, 7.4, 10.83], [10.29, 8.18, 3.26], [1.79, 7.9, 3.19], [0.68, 6.14, 9.95], [0.53, 8.71, 10.36], [4.2, 10.86, 1.92], [5.57, 8.29, 6.08], [7.28, 10.23, 6.92], [4.2, 0.98, 10.76], [4.66, 6.93, 8.97], [9.38, 9.26, 0.95], [5.98, 10.77, 4.77], [2.59, 7.99, 5.8], [4.88, 5.21, 0.94], [9.46, 6.75, 8.94], [10.75, 3.77, 1.82], [10.37, 4.2, 9.3]], "Si": [[10.24, 5.65, 9.87], [4.27, 7.9, 10.28], [5.84, 9.91, 6.09], [8.33, 7.18, 7.83], [10.09, 1.89, 7.22], [1.36, 1.39, 8.91], [3.0, 8.03, 4.24], [6.53, 5.03, 6.59], [7.55, 9.87, 8.53], [0.37, 7.16, 3.11], [10.77, 3.1, 3.32], [4.59, 1.12, 1.19], [10.15, 5.33, 1.68], [0.14, 0.26, 2.38], [9.31, 9.29, 2.54], [8.39, 3.23, 5.24], [6.93, 2.73, 0.75], [4.59, 3.04, 7.55], [1.52, 7.56, 9.87], [4.27, 5.47, 4.58], [3.08, 10.79, 3.13], [1.16, 5.07, 5.17], [5.83, 5.06, 2.23]], "Zr": [[10.39, 10.15, 10.53], [3.96, 8.17, 7.44], [4.42, 0.09, 9.0]]}}, "density": {"method": "The volume that VASP's r²SCAN+rVV10 gave after the learned potential's quench.", "known_error": "It was 4% from the measured density (root mean square) in 45 oxide glasses and dense films.", "g_per_cm3": 2.84}, "thermal_conductivity": {"method": "Calculated by the harmonic theory of Allen and Feldman, in r²SCAN+rVV10 without spin, by our plane-wave PAW DFT code. That relaxed the cell's atoms again at its volume, to 0.003 eV/Å, and found its force constants by perturbation theory, at 500 eV and Γ. They were interpolated to 4×4×4 wavevectors, with the long-ranged forces of the Born charges. A mode's diffusivity sums its couplings to the others by the heat flux, and we gave that sum's delta function a Gaussian's standard deviation of 1.3 meV, which is four spacings of the lower half of the modes. The modes have Bose–Einstein statistics, and the structure is frozen at every temperature. Anharmonicity, the long free paths of sound waves, any electrons' heat and a film's interfaces are left out.", "known_error": "It usually reads low, and it failed its check on films. For about 55 bulk oxide glasses at room temperature, it gave a median 0.8 of the measured value, and 0.65 to 1.1 for eight in ten. About a quarter of those were measured as diffusivities, which we multiplied by our own heat capacities. For 19 oxide and nitride films the median was 0.8 too, but that range was 0.5 to 1.6, and it predicted the changes between one laboratory's films no better than assuming none. In–Zn and In–Ga–Zn oxides read 0.45 to 0.75, and no oxide of Hf or Zr could be checked. Other temperatures are nearly unchecked, and the cold values can be much lower still, as Si₃N₄'s was at 100 K.", "at_300_k_w_per_m_k": 0.794, "along_x_y_and_z_at_300_k_w_per_m_k": [0.885, 0.799, 0.697], "by_temperature_w_per_m_k": {"100 K": 0.433, "150 K": 0.583, "200 K": 0.68, "250 K": 0.746, "300 K": 0.794, "400 K": 0.858, "500 K": 0.898, "600 K": 0.924}}, "dielectric_response": {"method": "Perturbation theory in r²SCAN+rVV10 by our DFT code, on a shifted 2×2×2 mesh, with the ions' part from the harmonic modes at Γ. One soft mode can dominate that part in a cell.", "known_error": "These weren't themselves checked against measurements. In 356 oxide cells both constants were a median 2% above those of a method in VASP, whose static constant erred by about 25% against measured oxides. That one was 1.6 to 1.8 times too high for five of nine films with much La or Zr, and only 0.4 to 0.6 of the four highest measured constants, those of Nb₂O₅, SrTa₂O₆, LaLuO₃ and a bismuth borate.", "electronic_dielectric_constant": 2.65, "static_dielectric_constant": 8.81, "mean_born_charges_e": {"Ca": 2.39, "O": -1.79, "Si": 3.17, "Zr": 4.53}}, "run_times": ["r²SCAN+rVV10 relaxation, perturbation theory with a field and Allen–Feldman sums in our DFT code (100 atoms): 473 s on 16 vCPUs (AMD EPYC)."]}